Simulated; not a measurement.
{"film": "amorphous In–Ga–Zn oxide (In:Ga:Zn = 5:1:3)", "defect": "one added H", "method": "Plane-wave PAW DFT in VASP 6.6.1, with the potentials In_d, Ga_d_GW, Zn, O and H, at 450 eV, in a periodic amorphous cell of about 72 metal atoms, made self-consistent at the one k-point (¼, ¼, ¼). Each run begins with a rough one in PBEsol, which in a charged cell gives a BRMIX warning, as it starts from neutral atoms. Every run is a single point at a structure that r²SCAN relaxed in our DFT code, in a cell that a learned potential had quenched. A defect's structure is a minimum from a search about one site. It needn't be the lowest there, nor its charge the stable one. The cell has one defect for about 100 O, and a uniform background cancels any charge. Its O are matched to the perfect film's by the least movement, which also names any vacant site, and a distance from the defect is from the nearest of that site and its H. r²SCAN and LAK are meta-GGAs, and HSE06 is a screened hybrid. A shift is a core electron's binding energy, as XPS sees it, less its element's mean in the perfect cell. An initial-state shift has no hole, and is that of the depth of r²SCAN's 1s level, for the metals too. A shift with the hole comes from the cost in total energy of taking an electron from one atom's O 1s, In 3d, Ga 2p or Zn 2p shell and out of the cell, while the valence electrons relax, without spin, and the atoms and the other core electrons are held. That cost less the 1s level's depth is set against its mean over eight O, or two atoms of that metal, drawn at random from the perfect cell, and the difference is added to the initial-state shift. A defect's cell is aligned with the perfect one on the levels of the half of the atoms that lie furthest from the defect. The atoms described are any hydroxyl's O, the nearest metal to any H on metal and, where electrons are trapped, the nearby metal or pair of metals whose spheres gain most s electrons in r²SCAN. Beside an H, those must also match the metals that hold the electrons in our DFT code. If that leaves no O or no metal, the most changed one is added, which is that within 4 Å whose 1s level the defect moves most, up or down. In, Ga and Zn count as bonded to O within 2.65, 2.35 and 2.5 Å, and to H within 2.45, 2.2 and 2.25, and H to O within 1.3.", "film's_making": "The film is modelled by 6 cubic, periodic and stoichiometric cells of 168 atoms, with no surface and no hydrogen of their own. A learned potential cooled each from a melt, at 10 K/ps from 1,900 to 700 K, at no pressure. 2 more of this film's cells were dropped for beginning to crystallise. r²SCAN relaxed the cells to zero pressure, though a cube keeps a shear stress of about 1 GPa, and aged them: it put a vacancy (neutral, and +2) or a proton at each O, or a hydride beside each metal atom, relaxed, undid that and relaxed again, and kept any form that was over 0.04 eV lower with no O–O or metal–metal bond. A wider search can still find lower ones. A sputtered or ALD film isn't made so, and its structure may differ.", "known_errors": "An initial-state shift can have the wrong sign beside a defect: in our first 450 or so defects, r²SCAN's hole added 0.4 to 1.0 eV at a hydroxyl, and took 0.3 to 1.0 eV from a metal with trapped electrons, 0.2 ± 0.1 from a hydride's metal and 0.1 ± 0.2 from an O beside a vacancy. Beside a charged defect that was alone, with no free carriers, the shifts would be roughly 0.2 eV higher for each positive charge and lower for each negative one, which can be 100% of them, and that isn't added. The few drawn atoms leave the zero of the shifts with a hole unsure by about 0.04 eV, or 8% of a shift of 0.5 eV. In five defects' cells, a cutoff of 600 eV or four k-points moved r²SCAN's shifts by at most 0.01 eV, or 2% of their mean size. Between gases, such shifts were within about 5% of those of PySCF with all electrons, though each metal had only two or three gases. No larger cell was tried, and no second code has repeated a film.", "lab_check": "Against hydroxyls' measured O 1s shifts in eight crystalline hydroxides and oxyhydroxides, r²SCAN's were 14% (0.16 eV) off on average, mostly too small, which passes our bar of 25%. LAK's and HSE06's were 12% off. In amorphous InGaZnO₄, ZnGa₂O₄ and ZnAl₂O₄, seven separations of O 1s from a metal's line, less the same in that metal's own oxide, were 92% (0.23 eV) off in r²SCAN, which misses that bar, though the sources themselves scatter by 0.1 to 0.3 eV. The shifts of metal–metal bonds in GaSe and InSe had the right sign and were 33% too small, but are too few for a test. No shift at a vacancy or a hydride was checked.", "series": "XPS shifts: added H atoms in amorphous In–Ga–Zn oxide (In:Ga:Zn = 5:1:3)", "cell": {"name": "cell 2, site 113", "atoms_with_no_defect": "In40 Ga8 Zn24 O96", "side_Å": 12.97, "film's_density_g/cm³": 6.31}, "charge": "−1", "hydrogen_is": "H on metal", "atoms_within_4_Å_of_the_defect_or_described_below,_by_their_numbers_in_this_cell,_xyz_in_Å": "H 168: 0.00 0.00 0.00; Zn 70: -0.36 0.38 -1.57; In 39: -0.48 1.08 1.41; Zn 54: 1.24 -1.96 -1.13; O 138: -0.39 -2.55 -0.28; O 72: 1.57 2.11 -0.45; O 107: -2.27 -0.29 -1.46; O 99: -2.20 -0.12 1.61; O 113: 1.47 0.46 2.26; O 76: 1.13 -0.48 -2.46; O 152: 2.63 -1.00 -0.03; O 124: -1.24 2.69 0.36; Zn 56: 2.85 0.70 -1.01; Ga 45: 2.47 -1.01 1.78; Ga 40: -3.16 -0.58 0.14; O 110: -0.90 1.99 -2.67; In 3: 0.04 3.42 -1.19; O 132: -0.77 0.99 3.62; In 7: 2.39 2.60 1.53; Zn 58: -1.41 -3.28 -1.72", "about_this_form": ["This form came from a search for H on metal, which usually isn't the lowest at this charge: in r²SCAN a hydroxyl beside a metal–metal bond is often lower."], "atoms": [{"line": "O 1s of atom 72", "is": "the most changed O within 4 Å", "neighbours_(and_how_many_O_each_metal_has)": "Zn at 1.98 Å (4 O), In at 2.15 Å (6 O), In at 2.20 Å (6 O)", "from_the_defect_Å": 2.67, "in_the_perfect_film": "Zn at 2.10 Å (4 O), Zn at 2.11 Å (5 O), In at 2.27 Å (6 O), In at 2.47 Å (6 O), In at 2.49 Å (6 O)", "moved_from_there_Å": 0.59, "initial-state_shift_in_r²SCAN_eV": -0.46, "of_which_the_change_from_the_perfect_film_eV": -0.79, "shift_with_the_hole_eV": {"r²SCAN": -0.7, "LAK": -0.69, "HSE06": -0.73}}, {"line": "Zn 2p of atom 70", "is": "the nearest metal to an H on metal", "neighbours": "O at 1.94, 2.02 and 2.03 Å; H at 1.65 Å; nearest metal Zn at 2.87 Å", "from_the_defect_Å": 1.65, "in_the_perfect_film": "O at 1.91, 1.95, 2.03 and 2.10 Å; nearest metal In at 2.90 Å", "moved_from_there_Å": 0.27, "initial-state_shift_in_r²SCAN_eV": 0.4, "of_which_the_change_from_the_perfect_film_eV": 0.2, "shift_with_the_hole_eV": {"r²SCAN": -0.04, "LAK": -0.06, "HSE06": -0.07}}], "other_atoms_within_4_Å": {"columns": "the atom (and its neighbours), its distance from the defect in Å, its initial-state shift in r²SCAN, and the change in that from the perfect film, in eV", "rows": ["In 39 (4 O and 1 H, was 6 O) 1.84 0.28 -0.16", "Zn 54 (5 O) 2.58 -0.53 0.03", "O 138 (GaZn2) 2.59 -0.30 -0.10", "O 107 (InGaZn) 2.71 -0.14 -0.01", "O 99 (In2Ga) 2.73 -0.20 -0.17", "O 113 (In2GaZn) 2.74 0.41 -0.10", "O 76 (InZn2, was InZn3) 2.75 -0.21 -0.11", "O 152 (InGaZn2) 2.81 -0.13 0.09", "O 124 (In3) 2.99 -0.36 0.00", "Zn 56 (4 O, was 5 O) 3.11 -0.02 -0.06", "Ga 45 (4 O) 3.21 0.02 0.02", "Ga 40 (4 O) 3.22 -0.60 -0.06", "O 110 (In2Zn2) 3.45 0.19 0.12", "In 3 (6 O) 3.62 -0.45 -0.17", "O 132 (In3Zn) 3.83 0.34 0.12", "In 7 (6 O) 3.85 -0.22 -0.37", "Zn 58 (4 O) 3.96 0.30 0.02"]}, "initial-state_shifts_in_r²SCAN_of_the_cell's_96_O": {"mean_change_from_the_perfect_film_of_the_10_within_4_Å_eV": -0.1, "greatest_eV": {"here": 1.07, "at_the_same_sites_in_the_perfect_film": 1.08}, "number_over_+0.8_eV": {"here": 2, "at_the_same_sites_in_the_perfect_film": 2}}, "rough_addition_to_the_shifts_beside_the_defect_if_it_were_alone,_with_no_background_or_free_carriers,_as_a_point_charge_in_the_film's_calculated_static_permittivity_eV": -0.18, "mean_seconds_for_one_hole_on_16_vCPUs,_with_the_last_two_starting_from_r²SCAN's_orbitals": {"the start in PBEsol": 322, "r²SCAN": 431, "LAK": 610, "HSE06": 2815}, "run_times": ["r²SCAN ground state, with core levels and field gradients, in VASP, 2 runs (168 to 169 atoms): 593 to 633 s each on 16 vCPUs (AMD EPYC, Intel Xeon).", "single points with a core hole in r²SCAN, then LAK, then HSE06, in VASP, 2 runs (169 atoms): 3,165 to 5,195 s each on 16 vCPUs (AMD EPYC, Intel Xeon).", "LAK ground state, with core levels and field gradients, in VASP (169 atoms): 709 s on 16 vCPUs (Intel Xeon).", "HSE06 ground state, with core levels and field gradients, in VASP (169 atoms): 2,758 s on 16 vCPUs (AMD EPYC)."]}